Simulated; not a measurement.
{"formula": "Hg2PaBr4", "space_group": "C2/m", "property": "electric field gradients and quadrupole couplings", "method": {"name": "r²SCAN+rVV10", "program": "dft", "known_error": "These runs use the DFT code's usual PAW data, as the ground state did."}, "notes": ["The gradients are for atoms at rest. Vzz is the tensor's principal value of largest size. A coupling is the size of eQVzz/h, for the isotope's tabulated quadrupole moment Q (Stone, IAEA, INDC(NDS)-0833, 2021). A site's number counts its element's sites in the structure's order.", "Spin–orbit coupling is left out, which can move the gradients at and beside Hg and Pa. In our tests it moved some heavy elements' by next to nothing, and Bi's in Bi₂Se₃ by over half.", "We haven't compared a gradient at Hg with measurement, so the known error doesn't cover it.", "The gradients are those of the magnetic state, whose order, uneven filling of the orbitals or slight distortion can give a site a gradient or an asymmetry that the structure's symmetry forbids. Where it makes a site's atoms differ, the largest is given. An NQR line leaves out the hyperfine field of that order, which would split it.", "The remaining notes are on the crystal's structure and ground state.", "Few compounds of Pa have been made, so a missing competing phase is likelier than usual.", "A partly filled 5f shell has several states in r²SCAN, and a calculation can end in one that is up to 0.1 eV per atom above the lowest, with another gap and another ranking of the magnetic orders.", "r²SCAN puts the filled 5f levels of protactinium too high and the empty ones too low, so the real gap may be much wider than r²SCAN's, as it was by 1.5 to 2 eV in our tests of three dioxides.", "r²SCAN+rVV10 can choose the wrong magnetic order, or give one to a crystal that really has none."], "caution": "The crystal's structure or ground state is in some doubt; see the notes after the results.", "structure": {"cell": {"a": 18.604, "b": 4.351, "c": 6.142, "beta": 99}, "sites": [["Hg", "4i", 0.2402, 0, 0.2962], ["Pa", "2a", 0, 0, 0], ["Br", "4i", 0.1069, 0, 0.7499], ["Br", "4i", 0.4293, 0, 0.7425]], "relaxed_in": "r²SCAN+rVV10", "starting_structure": "a calculated one from the Alexandria database"}, "values": {"sites": {"Hg": {"Vzz_1e21_V_per_m2": 4.47, "asymmetry": 0.41, "Vzz_axis": "along a", "isotope": "201Hg", "quadrupole_coupling_size_MHz": 41.8, "highest_NQR_line_MHz": 21.5}, "Pa": {"Vzz_1e21_V_per_m2": null}, "Br1": {"Vzz_1e21_V_per_m2": 4.78, "asymmetry": 0.29, "isotope": "79Br", "quadrupole_coupling_size_MHz": 35.7, "highest_NQR_line_MHz": 18.1}, "Br2": {"Vzz_1e21_V_per_m2": -13.3, "asymmetry": 0.37, "isotope": "79Br", "quadrupole_coupling_size_MHz": 98.9, "highest_NQR_line_MHz": 50.6}}}, "ground_state": {"method": "r²SCAN+rVV10", "program": "dft", "energy_above_hull_meV_per_atom": 135, "magnetic_order": "antiferromagnetic", "kind_of_order_is_decided_in_this_method": false}, "notes_on_the_results": {"notes": ["In 10²¹ V/m², Vzz comes out as −37.0 (asymmetry 0.68) at Pa. That isn't given as a value, since the f shell may be partly filled, and this calculation can't be relied on for which of its orbitals are filled.", "The remaining notes are on the crystal's structure and ground state.", "The ground state's moments on protactinium are the spins alone, without the orbital moments that spin–orbit coupling brings. The real moments on protactinium, and their order, may be quite different, or they may vanish."]}, "run_times": {"this_property": ["r²SCAN+rVV10 single point with electric field gradients (14 atoms, 80 k-points, spin-polarised): 2.0 min on 16 vCPUs (Intel Xeon)."]}}